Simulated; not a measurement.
{"formula": "EuNiSi2", "space_group": "Cmcm", "property": "altermagnetism and spin splitting", "method": {"name": "r²SCAN", "program": "dft", "known_error": "Its classing of a given order agreed with a second analysis for all 137 antiferromagnets in our tests, so it is as sure as the calculated order and structure."}, "notes": ["The remaining notes are on the crystal's structure and ground state.", "r²SCAN puts Eu's filled 4f levels too high, which narrows the gap of a compound of divalent Eu or closes it, and its volume can be 5% too small. It also binds trivalent Eu too weakly, by about 0.6 eV for each Eu atom beyond its usual error, in our test against measurement.", "r²SCAN can choose the wrong magnetic order in a metal."], "structure": {"cell": {"a": 4.15, "b": 16.455, "c": 4.015}, "sites": [["Eu", "4c", 0, 0.1074, 0.25], ["Ni", "4c", 0, 0.319, 0.25], ["Si", "4c", 0, 0.4585, 0.25], ["Si", "4c", 0, 0.7504, 0.25]], "relaxed_in": "r²SCAN", "starting_structure": "a calculated one from the Materials Project"}, "values": {"is_altermagnet": false, "largest_spin_moment_within_a_sphere_μB": 6.65}, "ground_state": {"method": "r²SCAN", "program": "dft", "energy_above_hull_meV_per_atom": 0, "magnetic_order": "antiferromagnetic"}, "notes_on_the_results": {"notes": ["In the calculated order, spins are opposed in all of the Eu–Eu pairs at 4.01 Å and in half at 4.06 Å. The real crystal's pattern can be another.", "It isn't an altermagnet, since a translation takes one spin's atoms to the other's, which makes the two spins' bands the same at every k-point. None of the orders that were searched is one."]}}